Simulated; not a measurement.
{"property": "migration barrier, by several methods", "host": "MgO", "host_structure": "rock-salt", "defect": "interstitial Au", "charge": 1, "unpaired_electrons": 0, "definition": "The highest point of the lowest path that was found on which the guest can travel without end in at least one direction, counted from the defect's lowest form (a form is a relaxed local minimum), at a fixed charge and spin. As for diffusion in equilibrium, the path needn't pass through that form, though a guest that starts there has to get out of it first. The guest may take a host atom's site while that atom stays beside it (within 3.3 Å for the lowest form, unless the path has a lower one, and about 4.7 Å on the way, or 0.3 Å more in the larger cell). It leaves out the energy to form the defect, and any trapping at others. That path is r²SCAN's, for travel in all three dimensions. A rough first look in r²SCAN tried the charges +3, +1 and −1. This one was taken as the lowest of those over part of the gap. It needn't be the stable one at a given Fermi level.", "in_every_method": "The structures are r²SCAN's, in fixed supercells on the host's r²SCAN lattice, and the other methods' values are at those. A method shares the doubts of those that it builds on. There is no zero-point, thermal or spin–orbit term, and the two functionals have no added dispersion term. The values are for supercells with no spin polarisation, and a state with opposite moments on two parts of the defect can be lower. A charged cell has a uniform background, and no correction, which would nearly cancel in a barrier.", "check_against_measurements": "The only measured barriers of interstitials in oxides were of H, Li and He in TiO₂, SnO₂ and In₂O₃. The methods agreed far better with each other than with those. The search can miss a lower form or path, which no later method would mend, and a measured barrier can include trapping or be along a harder direction.", "methods": [{"method": "r²SCAN", "program": "dft", "how": "Plane-wave PAW DFT, on the host's r²SCAN lattice, with the supercell fixed and all atoms free. Forms were relaxed from many starts and joined by climbing-image elastic bands, in r²SCAN at 420 eV, in 128 sites with one mean-value k-point. The search then went on from its low forms and hops in 250 sites with the Γ point. In all it took 58 relaxations and 36 bands in r²SCAN. r²SCAN's barrier is from single points on the deciding structures, at 520 eV with one mean-value k-point. Those runs were made earlier, and aren't among the times below.", "known_error": "It missed 5 measured barriers in oxides by 0.42 eV on average (at worst 1.16 too low).", "barrier_eV": 0.41}, {"method": "HSE06", "program": "dft", "how": "r²SCAN's value, plus the change from r²SCAN to HSE06 in self-consistent single points, in 128 sites at 520 eV with one mean-value k-point.", "known_error": "It missed 5 measured barriers in oxides by 0.44 eV on average (at worst 1.17 too low).", "barrier_eV": 0.38}, {"method": "RPA+ on r²SCAN's orbitals", "program": "dft", "how": "r²SCAN's value, plus the change from r²SCAN to exact exchange with random-phase correlation and a local short-range correction, evaluated once on r²SCAN's orbitals. That is for the whole cell of 128 sites at 500 eV, without the cores' correlation, at the one k-point (½, ½, 0).", "known_error": "It missed 5 measured barriers in oxides by 0.47 eV on average (at worst 1.16 too low). Another k-point moved its change by up to 0.24 eV in a test with a small gap, and by 0.03 or less in four others.", "barrier_eV": 0.34, "each_run_with_its_scf": ["40.2 minutes on 32 vCPUs, with 31 GiB", "38.0 minutes on 32 vCPUs, with 31 GiB"]}, {"method": "RPA+ on HSE06's orbitals", "program": "dft", "how": "HSE06's value, plus the change from HSE06 to exact exchange with random-phase correlation and a local short-range correction, evaluated once on HSE06's orbitals. That is for the whole cell of 128 sites at 500 eV, without the cores' correlation, at the one k-point (½, ½, 0).", "known_error": "It missed 5 measured barriers in oxides by 0.47 eV on average (at worst 1.16 too low). Other k-points moved its change by up to 0.05 eV in five hops in Si and Ge.", "barrier_eV": 0.35, "each_run_with_its_scf": ["53.2 minutes on 60 vCPUs, with 45 GiB", "76.2 minutes on 60 vCPUs, with 45 GiB"]}, {"method": "CCSD(T) embedded in RPA+", "program": "dft", "how": "The value in RPA+ on HSE06's orbitals, plus the change when coupled cluster with singles, doubles and perturbative triples replaces it for 74 electrons on and around 1 Au, 1 Mg and 6 O, in the same cell and at the same k-point. It keeps about 8 to 11 virtual natural orbitals for each occupied one, with an MP2 correction for more. The rest of the crystal stays in RPA+.", "known_error": "It missed 5 measured barriers in oxides by 0.46 eV on average (at worst 1.13 too low). A larger region or more virtual orbitals moved it by up to 0.03 eV in five simple closed-shell hops.", "barrier_eV": 0.37, "each_run_with_its_scf_and_rpa": ["176.6 minutes on 60 vCPUs, with 55 GiB", "135.8 minutes on 60 vCPUs, with 55 GiB"]}], "warnings_in_those_runs": {"correlation_precision": "With these settings, the correlated method runs partly below double precision."}, "structures": {"about": "r²SCAN's places in the smaller cell, in Å, of the atoms near the change, at the minimum and then at the saddle, where like atoms are paired by nearness. The saddle needn't lie beside the minimum, so the arrows needn't show a single hop, and an atom's periodic image may be nearer to the guest than the place that is shown. A star marks CCSD(T)'s region.", "unit_cell_ang": [[4.204, 0.0, 0.0], [0.0, 4.204, 0.0], [0.0, 0.0, 4.204]], "supercell_ang": [[0.0, 8.409, 8.409], [8.409, 0.0, 8.409], [8.409, 8.409, 0.0]], "atoms": ["Au* 0.00 0.00 0.00 → -0.07 -0.42 -0.39", "Mg* 1.53 1.53 0.51 → 1.28 1.33 0.38", "O* 3.30 1.07 0.26 → 3.21 1.07 0.25", "O* 1.07 3.30 0.26 → 1.07 3.23 0.25", "O* 1.36 -1.36 0.23 → 1.43 -1.33 0.52", "O* -1.36 1.37 0.23 → -1.23 1.26 0.27", "O* 1.12 1.12 2.40 → 1.06 1.07 2.35", "O* -1.12 -1.12 -1.91 → -1.23 -1.08 -2.07", "Mg -1.53 -1.53 0.51 → -1.60 -1.56 0.75", "O 1.12 1.12 -1.91 → 1.11 1.10 -1.91", "Mg 1.13 -1.14 -1.96 → 1.28 -1.18 -2.14", "Mg 3.26 3.26 0.22 → 3.18 3.18 0.24", "Mg -1.14 1.14 -1.96 → -1.16 1.17 -1.98", "Mg 1.03 3.25 2.43 → 1.04 3.19 2.38", "Mg 3.25 1.03 2.43 → 3.19 1.03 2.38", "Mg 1.09 -1.09 2.35 → 1.09 -1.07 2.42", "Mg -1.09 1.09 2.35 → -1.06 1.07 2.34", "O -1.12 -1.12 2.40 → -1.08 -1.08 2.48", "Mg 1.05 3.18 -1.88 → 1.06 3.18 -1.88", "O 3.15 3.16 2.32 → 3.16 3.16 2.34", "Mg 3.18 1.06 -1.88 → 3.18 1.06 -1.87", "Mg -1.08 3.28 0.24 → -1.08 3.22 0.25", "Mg 1.08 -3.28 0.24 → 1.09 -3.23 0.27", "O -1.07 -3.30 0.26 → -1.08 -3.28 0.27", "Mg 3.28 -1.08 0.24 → 3.29 -1.07 0.27", "Mg -1.06 -3.18 -1.88 → -1.06 -3.15 -1.87"]}, "run_times": ["r²SCAN single point, in the DFT code, 2 runs (129 atoms): 14 s each on 16 vCPUs (AMD EPYC).", "HSE06 single point, in the DFT code, 2 runs (129 atoms): 67 to 71 s each on 16 vCPUs (AMD EPYC).", "RPA+ single point on r²SCAN's orbitals, in the DFT code, 2 runs (129 atoms): 2,279 to 2,417 s each on 32 vCPUs (AMD EPYC).", "RPA+ single point on HSE06's orbitals, in the DFT code, 2 runs (129 atoms): 3,196 to 4,576 s each on 60 vCPUs (Intel Xeon).", "CCSD(T) within RPA+ single point on HSE06's orbitals, in the DFT code, 2 runs (129 atoms): 8,152 to 10,600 s each on 60 vCPUs (Intel Xeon)."]}